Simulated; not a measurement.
{"material": "amorphous Si₀.₈Ti₀.₂O₁.₇₁N₀.₁₉ on GaN", "family": "amorphous insulators on GaN and silicon carbide", "design": {"channel": "GaN", "host": "Si", "guest": "Ti", "share": 0.2, "nitrogen": 0.1}, "what": "one periodic stack of amorphous Si₀.₈Ti₀.₂O₁.₇₁N₀.₁₉ and GaN(0001), with two interfaces", "formula": "Ga120Ti8H18N128O77Si32", "method": "Quenched from the melt with the learned potential PET-MAD, and partly relaxed in r²SCAN with the channel's inner planes held. The barriers use this stack's line-up, HSE06 edges for the channel, and dielectric-dependent PBE0 edges for the vibrating glass. The channel is two mirrored halves, whose backs are capped with hydrogen and face each other across a gap.", "check_against_measurements": {"summary": "Barriers for holes were compared with 18 photoemission values from three groups, mostly of simple oxides on GaN. A change of insulator within one group's values was 0.63 eV off, against 1.03 eV for predicting no change, but among the metal oxides alone it was hardly better than predicting no change. Barriers for electrons failed the same check (1.6 eV off, no better than no change), and oxynitrides, the interface's own dipole and the other properties are unchecked.", "properties": {"barrier for holes": {"bar": "missed, with an error in a change of 0.63 eV, where 0.5 was allowed and predicting no change gives 1.03", "least_change_taken_as_resolved": "0.65 eV"}}, "failed": {"barrier for electrons": "an error in a change of 1.63 eV, against a bar of 0.50 and 1.60 for predicting no change"}}, "known_limit": "Against 12 measured cases on GaN and SiC, ten of this method's conduction edges were within about 0.8 eV, as often high as low. MgO's was about 3 eV too low, and that of an oxide of Al and Ti 1.5 eV too high. So a change in the barrier for electrons between insulators was no better than predicting none.", "caveats": ["By our own rule, a cell is partly crystallised if its cations' strongest Bragg peak is over half a perfect crystal's. Glassy ones have 0.15 to 0.4 of it, and some lie between.", "The hybrid's gaps of these glasses can miss those of real films by about 2 eV either way. Silica's is 9.9 eV against a measured 8.9 (Afanas'ev and Stesmans, 2000), and MgO's barriers on GaN are 2.3 eV for holes and 0.1 for electrons, against a measured 1.2 and 2.8 (Supardan and colleagues, 2019)."], "against_photoemission": "This very pair wasn't compared. In the check's SiO₂ on GaN, the barrier for holes is within 0.1 eV of the median of 2 series of measurements (whose values span 1.2 eV). Nitrogen moves the valence edge, and this design may miss by another amount.", "quench_ps": 13.8, "partly_crystallised": false, "strongest_bragg_peak_of_the_cations": 0.286, "barriers_ev": {"electrons": 1.611, "holes": 2.108}, "r2scan_gap_at_one_k_point_ev": 0.92, "largest_force_left_ev_angstrom": 0.084, "structure_from_learned_potential": {"lattice_angstrom": [[9.567, 5.524, 0.0], [-9.567, 5.524, 0.0], [0.0, 0.0, 46.21]], "sites_fractional": [["Ga", 0.0085, 0.5109, 0.6083], ["Ga", 0.1795, 0.8407, 0.608], ["Ga", 0.9966, 0.0051, 0.6116], ["Ga", 0.1734, 0.3343, 0.6084], ["Ga", 0.3351, 0.6639, 0.6026], ["Ga", 0.3366, 0.169, 0.6068], ["Ga", 0.5037, 0.5077, 0.6068], ["Ga", 0.6682, 0.8351, 0.6005], ["Ga", 0.5071, 0.0053, 0.6038], ["Ga", 0.6725, 0.3396, 0.6081], ["Ga", 0.8357, 0.6759, 0.6066], ["Ga", 0.8354, 0.1764, 0.6086], ["N", 0.171, 0.6736, 0.5921], ["N", 0.3403, 0.0066, 0.5925], ["N", 0.1652, 0.1636, 0.5942], ["N", 0.3354, 0.4969, 0.5917], ["N", 0.5009, 0.8329, 0.5911], ["N", 0.5039, 0.3389, 0.5947], ["N", 0.6687, 0.6697, 0.5909], ["N", 0.8337, 0.0064, 0.5941], ["N", 0.6727, 0.1761, 0.592], ["N", 0.8395, 0.5091, 0.5944], ["N", 0.01, 0.8434, 0.5956], ["N", 0.0085, 0.3416, 0.5949], ["Ga", 0.1659, 0.6674, 0.5504], ["Ga", 0.3335, 0.0007, 0.5505], ["Ga", 0.1659, 0.1658, 0.5518], ["Ga", 0.3332, 0.4981, 0.5503], ["Ga", 0.4994, 0.8332, 0.5492], ["Ga", 0.5008, 0.3339, 0.5516], ["Ga", 0.6666, 0.6655, 0.5495], ["Ga", 0.8356, 0.0028, 0.551], ["Ga", 0.6685, 0.1689, 0.5506], ["Ga", 0.8344, 0.5011, 0.5516], ["Ga", 0.0022, 0.8359, 0.5522], ["Ga", 0.002, 0.3352, 0.552], ["N", 0.0, 0.5, 0.5371], ["N", 0.1667, 0.8333, 0.5371], ["N", 0.0, 0.0, 0.5371], ["N", 0.1667, 0.3333, 0.5371], ["N", 0.3333, 0.6667, 0.5371], ["N", 0.3333, 0.1667, 0.5371], ["N", 0.5, 0.5, 0.5371], ["N", 0.6667, 0.8333, 0.5371], ["N", 0.5, 0.0, 0.5371], ["N", 0.6667, 0.3333, 0.5371], ["N", 0.8333, 0.6667, 0.5371], ["N", 0.8333, 0.1667, 0.5371], ["Ga", 0.0, 0.5, 0.4948], ["Ga", 0.1667, 0.8333, 0.4948], ["Ga", 0.0, 0.0, 0.4948], ["Ga", 0.1667, 0.3333, 0.4948], ["Ga", 0.3333, 0.6667, 0.4948], ["Ga", 0.3333, 0.1667, 0.4948], ["Ga", 0.5, 0.5, 0.4948], ["Ga", 0.6667, 0.8333, 0.4948], ["Ga", 0.5, 0.0, 0.4948], ["Ga", 0.6667, 0.3333, 0.4948], ["Ga", 0.8333, 0.6667, 0.4948], ["Ga", 0.8333, 0.1667, 0.4948], ["N", 0.1667, 0.6667, 0.4809], ["N", 0.3333, 1.0, 0.4809], ["N", 0.1667, 0.1667, 0.4809], ["N", 0.3333, 0.5, 0.4809], ["N", 0.5, 0.8333, 0.4809], ["N", 0.5, 0.3333, 0.4809], ["N", 0.6667, 0.6667, 0.4809], ["N", 0.8333, 1.0, 0.4809], ["N", 0.6667, 0.1667, 0.4809], ["N", 0.8333, 0.5, 0.4809], ["N", 0.0, 0.8333, 0.4809], ["N", 1.0, 0.3333, 0.4809], ["Ga", 0.1667, 0.6667, 0.4386], ["Ga", 0.3333, 1.0, 0.4386], ["Ga", 0.1667, 0.1667, 0.4386], ["Ga", 0.3333, 0.5, 0.4386], ["Ga", 0.5, 0.8333, 0.4386], ["Ga", 0.5, 0.3333, 0.4386], ["Ga", 0.6667, 0.6667, 0.4386], ["Ga", 0.8333, 1.0, 0.4386], ["Ga", 0.6667, 0.1667, 0.4386], ["Ga", 0.8333, 0.5, 0.4386], ["Ga", 0.0, 0.8333, 0.4386], ["Ga", 1.0, 0.3333, 0.4386], ["N", 0.0, 0.5, 0.4247], ["N", 0.1667, 0.8333, 0.4247], ["N", 0.0, 0.0, 0.4247], ["N", 0.1667, 0.3333, 0.4247], ["N", 0.3333, 0.6667, 0.4247], ["N", 0.3333, 0.1667, 0.4247], ["N", 0.5, 0.5, 0.4247], ["N", 0.6667, 0.8333, 0.4247], ["N", 0.5, 0.0, 0.4247], ["N", 0.6667, 0.3333, 0.4247], ["N", 0.8333, 0.6667, 0.4247], ["N", 0.8333, 0.1667, 0.4247], ["Ga", 0.0, 0.5, 0.3824], ["Ga", 0.1667, 0.8333, 0.3824], ["Ga", 0.0, 0.0, 0.3824], ["Ga", 0.1667, 0.3333, 0.3824], ["Ga", 0.3333, 0.6667, 0.3824], ["Ga", 0.3333, 0.1667, 0.3824], ["Ga", 0.5, 0.5, 0.3824], ["Ga", 0.6667, 0.8333, 0.3824], ["Ga", 0.5, 0.0, 0.3824], ["Ga", 0.6667, 0.3333, 0.3824], ["Ga", 0.8333, 0.6667, 0.3824], ["Ga", 0.8333, 0.1667, 0.3824], ["N", 0.1667, 0.6667, 0.3685], ["N", 0.3333, 1.0, 0.3685], ["N", 0.1667, 0.1667, 0.3685], ["N", 0.3333, 0.5, 0.3685], ["N", 0.5, 0.8333, 0.3685], ["N", 0.5, 0.3333, 0.3685], ["N", 0.6667, 0.6667, 0.3685], ["N", 0.8333, 1.0, 0.3685], ["N", 0.6667, 0.1667, 0.3685], ["N", 0.8333, 0.5, 0.3685], ["N", 0.0, 0.8333, 0.3685], ["N", 1.0, 0.3333, 0.3685], ["H", 0.3333, 1.0, 0.3464], ["H", 0.1667, 0.1667, 0.3464], ["H", 0.3333, 0.5, 0.3464], ["H", 0.5, 0.8333, 0.3464], ["H", 0.6667, 0.6667, 0.3464], ["H", 0.6667, 0.1667, 0.3464], ["H", 0.8333, 0.5, 0.3464], ["H", 0.0, 0.8333, 0.3464], ["H", 1.0, 0.3333, 0.3464], ["Ga", 0.006, 0.5037, 0.9998], ["Ga", 0.1781, 0.8368, 0.9981], ["Ga", 0.0033, 0.9979, 0.0025], ["Ga", 0.1575, 0.3195, 0.9986], ["Ga", 0.3377, 0.6666, 0.9993], ["Ga", 0.3308, 0.1724, 0.0015], ["Ga", 0.5042, 0.5003, 0.9994], ["Ga", 0.6692, 0.833, 0.9991], ["Ga", 0.5046, 0.0039, 0.0014], ["Ga", 0.6666, 0.3326, 0.0015], ["Ga", 0.8451, 0.6713, 0.9992], ["Ga", 0.8398, 0.1756, 0.997], ["N", 0.174, 0.669, 0.0144], ["N", 0.3357, 0.0064, 0.0137], ["N", 0.1629, 0.1634, 0.0165], ["N", 0.3315, 0.4932, 0.0113], ["N", 0.5051, 0.8347, 0.0144], ["N", 0.5027, 0.3365, 0.0143], ["N", 0.6723, 0.6657, 0.0132], ["N", 0.8345, 0.0036, 0.0124], ["N", 0.6694, 0.1698, 0.0151], ["N", 0.8338, 0.5003, 0.013], ["N", 0.0086, 0.8334, 0.0145], ["N", 0.0013, 0.3379, 0.0141], ["Ga", 0.1677, 0.6671, 0.0559], ["Ga", 0.3328, 0.0002, 0.0559], ["Ga", 0.1661, 0.1667, 0.0573], ["Ga", 0.3323, 0.4987, 0.055], ["Ga", 0.5008, 0.8333, 0.0561], ["Ga", 0.5006, 0.334, 0.0565], ["Ga", 0.6678, 0.6667, 0.0557], ["Ga", 0.8329, 0.0013, 0.0553], ["Ga", 0.6674, 0.1669, 0.0564], ["Ga", 0.8338, 0.5003, 0.0557], ["Ga", 0.0017, 0.8332, 0.0562], ["Ga", 0.9997, 0.3337, 0.0557], ["N", 0.0, 0.5, 0.0701], ["N", 0.1667, 0.8333, 0.0701], ["N", 0.0, 0.0, 0.0701], ["N", 0.1667, 0.3333, 0.0701], ["N", 0.3333, 0.6667, 0.0701], ["N", 0.3333, 0.1667, 0.0701], ["N", 0.5, 0.5, 0.0701], ["N", 0.6667, 0.8333, 0.0701], ["N", 0.5, 0.0, 0.0701], ["N", 0.6667, 0.3333, 0.0701], ["N", 0.8333, 0.6667, 0.0701], ["N", 0.8333, 0.1667, 0.0701], ["Ga", 0.0, 0.5, 0.1124], ["Ga", 0.1667, 0.8333, 0.1124], ["Ga", 0.0, 0.0, 0.1124], ["Ga", 0.1667, 0.3333, 0.1124], ["Ga", 0.3333, 0.6667, 0.1124], ["Ga", 0.3333, 0.1667, 0.1124], ["Ga", 0.5, 0.5, 0.1124], ["Ga", 0.6667, 0.8333, 0.1124], ["Ga", 0.5, 0.0, 0.1124], ["Ga", 0.6667, 0.3333, 0.1124], ["Ga", 0.8333, 0.6667, 0.1124], ["Ga", 0.8333, 0.1667, 0.1124], ["N", 0.1667, 0.6667, 0.1263], ["N", 0.3333, 1.0, 0.1263], ["N", 0.1667, 0.1667, 0.1263], ["N", 0.3333, 0.5, 0.1263], ["N", 0.5, 0.8333, 0.1263], ["N", 0.5, 0.3333, 0.1263], ["N", 0.6667, 0.6667, 0.1263], ["N", 0.8333, 1.0, 0.1263], ["N", 0.6667, 0.1667, 0.1263], ["N", 0.8333, 0.5, 0.1263], ["N", 0.0, 0.8333, 0.1263], ["N", 1.0, 0.3333, 0.1263], ["Ga", 0.1667, 0.6667, 0.1686], ["Ga", 0.3333, 1.0, 0.1686], ["Ga", 0.1667, 0.1667, 0.1686], ["Ga", 0.3333, 0.5, 0.1686], ["Ga", 0.5, 0.8333, 0.1686], ["Ga", 0.5, 0.3333, 0.1686], ["Ga", 0.6667, 0.6667, 0.1686], ["Ga", 0.8333, 1.0, 0.1686], ["Ga", 0.6667, 0.1667, 0.1686], ["Ga", 0.8333, 0.5, 0.1686], ["Ga", 0.0, 0.8333, 0.1686], ["Ga", 1.0, 0.3333, 0.1686], ["N", 0.0, 0.5, 0.1825], ["N", 0.1667, 0.8333, 0.1825], ["N", 0.0, 0.0, 0.1825], ["N", 0.1667, 0.3333, 0.1825], ["N", 0.3333, 0.6667, 0.1825], ["N", 0.3333, 0.1667, 0.1825], ["N", 0.5, 0.5, 0.1825], ["N", 0.6667, 0.8333, 0.1825], ["N", 0.5, 0.0, 0.1825], ["N", 0.6667, 0.3333, 0.1825], ["N", 0.8333, 0.6667, 0.1825], ["N", 0.8333, 0.1667, 0.1825], ["Ga", 0.0, 0.5, 0.2248], ["Ga", 0.1667, 0.8333, 0.2248], ["Ga", 0.0, 0.0, 0.2248], ["Ga", 0.1667, 0.3333, 0.2248], ["Ga", 0.3333, 0.6667, 0.2248], ["Ga", 0.3333, 0.1667, 0.2248], ["Ga", 0.5, 0.5, 0.2248], ["Ga", 0.6667, 0.8333, 0.2248], ["Ga", 0.5, 0.0, 0.2248], ["Ga", 0.6667, 0.3333, 0.2248], ["Ga", 0.8333, 0.6667, 0.2248], ["Ga", 0.8333, 0.1667, 0.2248], ["N", 0.1667, 0.6667, 0.2387], ["N", 0.3333, 1.0, 0.2387], ["N", 0.1667, 0.1667, 0.2387], ["N", 0.3333, 0.5, 0.2387], ["N", 0.5, 0.8333, 0.2387], ["N", 0.5, 0.3333, 0.2387], ["N", 0.6667, 0.6667, 0.2387], ["N", 0.8333, 1.0, 0.2387], ["N", 0.6667, 0.1667, 0.2387], ["N", 0.8333, 0.5, 0.2387], ["N", 0.0, 0.8333, 0.2387], ["N", 1.0, 0.3333, 0.2387], ["H", 0.3333, 1.0, 0.2607], ["H", 0.1667, 0.1667, 0.2607], ["H", 0.3333, 0.5, 0.2607], ["H", 0.5, 0.8333, 0.2607], ["H", 0.6667, 0.6667, 0.2607], ["H", 0.6667, 0.1667, 0.2607], ["H", 0.8333, 0.5, 0.2607], ["H", 0.0, 0.8333, 0.2607], ["H", 1.0, 0.3333, 0.2607], ["O", 0.1806, 0.1184, 0.6882], ["O", 0.0856, 0.0508, 0.7457], ["N", 0.8222, 0.3829, 0.8685], ["O", 0.0378, 0.2317, 0.9662], ["O", 0.3933, 0.3668, 0.6877], ["Ti", 0.9923, 0.4303, 0.8456], ["O", 0.319, 0.6239, 0.819], ["Si", 0.7344, 0.215, 0.8834], ["O", 0.3312, 0.1553, 0.6479], ["O", 0.6557, 0.1558, 0.6867], ["O", 0.8081, 0.6066, 0.7443], ["O", 0.5337, 0.5215, 0.9553], ["Si", 0.6812, 0.3237, 0.8444], ["Si", 0.6309, 0.1599, 0.9477], ["N", 0.7068, 0.4876, 0.913], ["O", 0.0186, 0.9864, 0.962], ["O", 0.2049, 0.3791, 0.7975], ["Si", 0.4461, 0.7867, 0.7159], ["O", 0.8913, 0.4412, 0.7659], ["O", 0.8881, 0.4009, 0.6884], ["O", 0.0766, 0.6989, 0.7531], ["O", 0.1505, 0.4262, 0.8541], ["Si", 0.8976, 0.7684, 0.6707], ["O", 0.1506, 0.1767, 0.92], ["O", 0.2385, 0.9846, 0.7788], ["O", 0.0518, 0.8682, 0.8294], ["N", 0.2043, 0.8122, 0.9573], ["O", 0.7784, 0.1993, 0.9614], ["O", 0.2919, 0.1205, 0.8304], ["O", 0.8379, 0.1526, 0.8806], ["Si", 0.9221, 0.6013, 0.765], ["Si", 0.2761, 0.2496, 0.6667], ["Si", 0.7504, 0.3143, 0.7793], ["O", 0.3322, 0.776, 0.7388], ["Si", 0.1863, 0.7644, 0.727], ["O", 0.8354, 0.7718, 0.9049], ["O", 0.2158, 0.3233, 0.6464], ["Si", 0.9679, 0.0944, 0.7409], ["O", 0.9145, 0.6549, 0.7969], ["O", 0.5823, 0.8836, 0.7849], ["Ti", 0.8464, 0.8432, 0.9398], ["O", 0.2992, 0.8652, 0.8231], ["Si", 0.3252, 0.0085, 0.8084], ["O", 0.645, 0.177, 0.9126], ["Si", 0.4122, 0.2973, 0.8279], ["O", 0.4913, 0.0887, 0.8039], ["Si", 0.882, 0.0079, 0.6796], ["O", 0.3656, 0.7494, 0.8652], ["O", 0.5466, 0.3416, 0.8478], ["Ti", 0.489, 0.5519, 0.6817], ["Si", 0.6691, 0.8602, 0.7593], ["O", 0.5272, 0.5612, 0.6449], ["Si", 0.6031, 0.0045, 0.6722], ["O", 0.0065, 0.5311, 0.9611], ["Si", 0.4861, 0.3107, 0.7607], ["O", 0.9115, 0.7098, 0.9597], ["O", 0.2712, 0.8686, 0.6458], ["Si", 0.2235, 0.0369, 0.7459], ["O", 0.3608, 0.1895, 0.7426], ["O", 0.2913, 0.4375, 0.9355], ["O", 0.4426, 0.3161, 0.794], ["O", 0.3972, 0.6455, 0.6975], ["Si", 0.2639, 0.4624, 0.8277], ["O", 0.9629, 0.0478, 0.6488], ["O", 0.6427, 0.6281, 0.7051], ["O", 0.4511, 0.8882, 0.6884], ["Si", 0.0402, 0.6775, 0.9466], ["Si", 0.4263, 0.5924, 0.94], ["N", 0.3864, 0.6987, 0.9593], ["Si", 0.6624, 0.6029, 0.7388], ["O", 0.033, 0.1195, 0.8098], ["O", 0.8769, 0.8681, 0.693], ["O", 0.7349, 0.0047, 0.8326], ["O", 0.7378, 0.3651, 0.8119], ["O", 0.3052, 0.2503, 0.9681], ["Si", 0.2943, 0.2912, 0.9352], ["O", 0.6963, 0.3516, 0.6472], ["O", 0.6216, 0.2925, 0.7595], ["Ti", 0.0634, 0.0293, 0.8382], ["O", 0.8487, 0.2259, 0.6465], ["Si", 0.5786, 0.4095, 0.9353], ["O", 0.83, 0.9754, 0.7571], ["O", 0.922, 0.9858, 0.8625], ["O", 0.6956, 0.8009, 0.9607], ["O", 0.431, 0.3083, 0.9187], ["Ti", 0.6284, 0.0341, 0.8069], ["Si", 0.7807, 0.9993, 0.8658], ["Ti", 0.2199, 0.9833, 0.6773], ["O", 0.5602, 0.9945, 0.6397], ["O", 0.0605, 0.8669, 0.6602], ["O", 0.3575, 0.3979, 0.8399], ["O", 0.5252, 0.4562, 0.7462], ["Si", 0.4748, 0.7902, 0.8918], ["O", 0.655, 0.7093, 0.7619], ["Si", 0.9863, 0.5629, 0.68], ["O", 0.959, 0.3184, 0.8134], ["Ti", 0.8495, 0.618, 0.8937], ["O", 0.8072, 0.7336, 0.6418], ["N", 0.4969, 0.0073, 0.9605], ["Ti", 0.273, 0.724, 0.665], ["Si", 0.9724, 0.6942, 0.8297], ["O", 0.7449, 0.1656, 0.7818], ["O", 0.8875, 0.6307, 0.6846], ["O", 0.4118, 0.8606, 0.9131], ["Si", 0.3709, 0.8447, 0.9474], ["O", 0.7161, 0.9544, 0.6749], ["N", 0.2174, 0.9286, 0.7183], ["Si", 0.02, 0.116, 0.9428], ["O", 0.0193, 0.6648, 0.9119], ["O", 0.3232, 0.6351, 0.6417], ["Si", 0.0431, 0.26, 0.7941], ["O", 0.0113, 0.2343, 0.7601], ["O", 0.6253, 0.1586, 0.8546], ["Si", 0.7709, 0.2858, 0.6666], ["O", 0.6369, 0.8889, 0.8818], ["O", 0.8775, 0.0194, 0.9259], ["O", 0.5987, 0.8647, 0.729], ["N", 0.0836, 0.628, 0.838], ["O", 0.0507, 0.58, 0.6469], ["O", 0.9399, 0.1165, 0.7073], ["N", 0.1409, 0.6617, 0.6972], ["Si", 0.2657, 0.717, 0.8372], ["O", 0.4775, 0.6598, 0.9079], ["O", 0.6074, 0.3025, 0.9587], ["O", 0.8466, 0.6357, 0.8521]]}, "structure_after_r2scan": {"lattice_angstrom": [[9.567, 5.524, 0.0], [-9.567, 5.524, 0.0], [0.0, 0.0, 46.21]], "sites_fractional": [["Ga", 0.004, 0.5065, 0.6082], ["Ga", 0.1754, 0.8374, 0.6078], ["Ga", 0.9924, 0.0015, 0.6112], ["Ga", 0.1695, 0.3308, 0.6087], ["Ga", 0.3322, 0.6605, 0.6031], ["Ga", 0.332, 0.1643, 0.607], ["Ga", 0.5007, 0.5036, 0.6068], ["Ga", 0.6663, 0.8321, 0.6011], ["Ga", 0.5041, 0.0021, 0.6038], ["Ga", 0.6684, 0.3339, 0.6086], ["Ga", 0.832, 0.6698, 0.6068], ["Ga", 0.8328, 0.1721, 0.6082], ["N", 0.1678, 0.6699, 0.5924], ["N", 0.3367, 0.0027, 0.5925], ["N", 0.1617, 0.1606, 0.5941], ["N", 0.3319, 0.4935, 0.5918], ["N", 0.4989, 0.8299, 0.5915], ["N", 0.5006, 0.3343, 0.5949], ["N", 0.666, 0.6667, 0.5911], ["N", 0.8311, 0.0033, 0.5936], ["N", 0.6695, 0.1714, 0.592], ["N", 0.8352, 0.5034, 0.5943], ["N", 0.0051, 0.8391, 0.5958], ["N", 0.005, 0.3383, 0.595], ["Ga", 0.1656, 0.6671, 0.5506], ["Ga", 0.3331, 0.0004, 0.5506], ["Ga", 0.1654, 0.1656, 0.5518], ["Ga", 0.3327, 0.4977, 0.5504], ["Ga", 0.4994, 0.8328, 0.5495], ["Ga", 0.5003, 0.3332, 0.5518], ["Ga", 0.6663, 0.6655, 0.5496], ["Ga", 0.8349, 0.0022, 0.5509], ["Ga", 0.668, 0.1684, 0.5506], ["Ga", 0.8336, 0.5001, 0.5517], ["Ga", 0.0013, 0.8353, 0.5523], ["Ga", 0.0016, 0.3347, 0.5521], ["N", 0.0, 0.5, 0.5371], ["N", 0.1667, 0.8333, 0.5371], ["N", 0.0, 0.0, 0.5371], ["N", 0.1667, 0.3333, 0.5371], ["N", 0.3333, 0.6667, 0.5371], ["N", 0.3333, 0.1667, 0.5371], ["N", 0.5, 0.5, 0.5371], ["N", 0.6667, 0.8333, 0.5371], ["N", 0.5, 0.0, 0.5371], ["N", 0.6667, 0.3333, 0.5371], ["N", 0.8333, 0.6667, 0.5371], ["N", 0.8333, 0.1667, 0.5371], ["Ga", 0.0, 0.5, 0.4948], ["Ga", 0.1667, 0.8333, 0.4948], ["Ga", 0.0, 0.0, 0.4948], ["Ga", 0.1667, 0.3333, 0.4948], ["Ga", 0.3333, 0.6667, 0.4948], ["Ga", 0.3333, 0.1667, 0.4948], ["Ga", 0.5, 0.5, 0.4948], ["Ga", 0.6667, 0.8333, 0.4948], ["Ga", 0.5, 0.0, 0.4948], ["Ga", 0.6667, 0.3333, 0.4948], ["Ga", 0.8333, 0.6667, 0.4948], ["Ga", 0.8333, 0.1667, 0.4948], ["N", 0.1667, 0.6667, 0.4809], ["N", 0.3333, 1.0, 0.4809], ["N", 0.1667, 0.1667, 0.4809], ["N", 0.3333, 0.5, 0.4809], ["N", 0.5, 0.8333, 0.4809], ["N", 0.5, 0.3333, 0.4809], ["N", 0.6667, 0.6667, 0.4809], ["N", 0.8333, 1.0, 0.4809], ["N", 0.6667, 0.1667, 0.4809], ["N", 0.8333, 0.5, 0.4809], ["N", 0.0, 0.8333, 0.4809], ["N", 1.0, 0.3333, 0.4809], ["Ga", 0.1667, 0.6667, 0.4386], ["Ga", 0.3333, 1.0, 0.4386], ["Ga", 0.1667, 0.1667, 0.4386], ["Ga", 0.3333, 0.5, 0.4386], ["Ga", 0.5, 0.8333, 0.4386], ["Ga", 0.5, 0.3333, 0.4386], ["Ga", 0.6667, 0.6667, 0.4386], ["Ga", 0.8333, 1.0, 0.4386], ["Ga", 0.6667, 0.1667, 0.4386], ["Ga", 0.8333, 0.5, 0.4386], ["Ga", 0.0, 0.8333, 0.4386], ["Ga", 1.0, 0.3333, 0.4386], ["N", 0.0, 0.5, 0.4247], ["N", 0.1667, 0.8333, 0.4247], ["N", 0.0, 0.0, 0.4247], ["N", 0.1667, 0.3333, 0.4247], ["N", 0.3333, 0.6667, 0.4247], ["N", 0.3333, 0.1667, 0.4247], ["N", 0.5, 0.5, 0.4247], ["N", 0.6667, 0.8333, 0.4247], ["N", 0.5, 0.0, 0.4247], ["N", 0.6667, 0.3333, 0.4247], ["N", 0.8333, 0.6667, 0.4247], ["N", 0.8333, 0.1667, 0.4247], ["Ga", 0.0, 0.5, 0.3824], ["Ga", 0.1667, 0.8333, 0.3824], ["Ga", 0.0, 0.0, 0.3824], ["Ga", 0.1667, 0.3333, 0.3824], ["Ga", 0.3333, 0.6667, 0.3824], ["Ga", 0.3333, 0.1667, 0.3824], ["Ga", 0.5, 0.5, 0.3824], ["Ga", 0.6667, 0.8333, 0.3824], ["Ga", 0.5, 0.0, 0.3824], ["Ga", 0.6667, 0.3333, 0.3824], ["Ga", 0.8333, 0.6667, 0.3824], ["Ga", 0.8333, 0.1667, 0.3824], ["N", 0.1667, 0.6667, 0.3685], ["N", 0.3333, 1.0, 0.3685], ["N", 0.1667, 0.1667, 0.3685], ["N", 0.3333, 0.5, 0.3685], ["N", 0.5, 0.8333, 0.3685], ["N", 0.5, 0.3333, 0.3685], ["N", 0.6667, 0.6667, 0.3685], ["N", 0.8333, 1.0, 0.3685], ["N", 0.6667, 0.1667, 0.3685], ["N", 0.8333, 0.5, 0.3685], ["N", 0.0, 0.8333, 0.3685], ["N", 1.0, 0.3333, 0.3685], ["H", 0.3333, 1.0, 0.3464], ["H", 0.1667, 0.1667, 0.3464], ["H", 0.3333, 0.5, 0.3464], ["H", 0.5, 0.8333, 0.3464], ["H", 0.6667, 0.6667, 0.3464], ["H", 0.6667, 0.1667, 0.3464], ["H", 0.8333, 0.5, 0.3464], ["H", 0.0, 0.8333, 0.3464], ["H", 1.0, 0.3333, 0.3464], ["Ga", 0.0033, 0.5037, 0.9992], ["Ga", 0.177, 0.8359, 0.998], ["Ga", 0.0029, 0.9979, 0.0025], ["Ga", 0.1538, 0.3195, 0.9992], ["Ga", 0.3352, 0.6646, 0.9995], ["Ga", 0.3301, 0.1701, 0.0017], ["Ga", 0.5043, 0.5002, 0.9998], ["Ga", 0.6675, 0.833, 0.0001], ["Ga", 0.5018, 0.001, 0.0015], ["Ga", 0.6644, 0.3308, 0.0014], ["Ga", 0.8432, 0.6709, 0.9994], ["Ga", 0.836, 0.1737, 0.9976], ["N", 0.1715, 0.6675, 0.0143], ["N", 0.3342, 0.0045, 0.0139], ["N", 0.1632, 0.1643, 0.0163], ["N", 0.3305, 0.4916, 0.0114], ["N", 0.5025, 0.8327, 0.0146], ["N", 0.5014, 0.3357, 0.0143], ["N", 0.6714, 0.6656, 0.0134], ["N", 0.8343, 0.0036, 0.0127], ["N", 0.6665, 0.1681, 0.0152], ["N", 0.8316, 0.4992, 0.0129], ["N", 0.0079, 0.833, 0.0145], ["N", 0.9984, 0.3378, 0.014], ["Ga", 0.1673, 0.6669, 0.0558], ["Ga", 0.3325, 0.9998, 0.056], ["Ga", 0.166, 0.1667, 0.0572], ["Ga", 0.3322, 0.4985, 0.0551], ["Ga", 0.5004, 0.8332, 0.0563], ["Ga", 0.5004, 0.3339, 0.0565], ["Ga", 0.6678, 0.6666, 0.0559], ["Ga", 0.8331, 0.0013, 0.0555], ["Ga", 0.6668, 0.1667, 0.0565], ["Ga", 0.8334, 0.5001, 0.0557], ["Ga", 0.0018, 0.8331, 0.0562], ["Ga", 0.9993, 0.334, 0.0558], ["N", 0.0, 0.5, 0.0701], ["N", 0.1667, 0.8333, 0.0701], ["N", 0.0, 0.0, 0.0701], ["N", 0.1667, 0.3333, 0.0701], ["N", 0.3333, 0.6667, 0.0701], ["N", 0.3333, 0.1667, 0.0701], ["N", 0.5, 0.5, 0.0701], ["N", 0.6667, 0.8333, 0.0701], ["N", 0.5, 0.0, 0.0701], ["N", 0.6667, 0.3333, 0.0701], ["N", 0.8333, 0.6667, 0.0701], ["N", 0.8333, 0.1667, 0.0701], ["Ga", 0.0, 0.5, 0.1124], ["Ga", 0.1667, 0.8333, 0.1124], ["Ga", 0.0, 0.0, 0.1124], ["Ga", 0.1667, 0.3333, 0.1124], ["Ga", 0.3333, 0.6667, 0.1124], ["Ga", 0.3333, 0.1667, 0.1124], ["Ga", 0.5, 0.5, 0.1124], ["Ga", 0.6667, 0.8333, 0.1124], ["Ga", 0.5, 0.0, 0.1124], ["Ga", 0.6667, 0.3333, 0.1124], ["Ga", 0.8333, 0.6667, 0.1124], ["Ga", 0.8333, 0.1667, 0.1124], ["N", 0.1667, 0.6667, 0.1263], ["N", 0.3333, 1.0, 0.1263], ["N", 0.1667, 0.1667, 0.1263], ["N", 0.3333, 0.5, 0.1263], ["N", 0.5, 0.8333, 0.1263], ["N", 0.5, 0.3333, 0.1263], ["N", 0.6667, 0.6667, 0.1263], ["N", 0.8333, 1.0, 0.1263], ["N", 0.6667, 0.1667, 0.1263], ["N", 0.8333, 0.5, 0.1263], ["N", 0.0, 0.8333, 0.1263], ["N", 1.0, 0.3333, 0.1263], ["Ga", 0.1667, 0.6667, 0.1686], ["Ga", 0.3333, 1.0, 0.1686], ["Ga", 0.1667, 0.1667, 0.1686], ["Ga", 0.3333, 0.5, 0.1686], ["Ga", 0.5, 0.8333, 0.1686], ["Ga", 0.5, 0.3333, 0.1686], ["Ga", 0.6667, 0.6667, 0.1686], ["Ga", 0.8333, 1.0, 0.1686], ["Ga", 0.6667, 0.1667, 0.1686], ["Ga", 0.8333, 0.5, 0.1686], ["Ga", 0.0, 0.8333, 0.1686], ["Ga", 1.0, 0.3333, 0.1686], ["N", 0.0, 0.5, 0.1825], ["N", 0.1667, 0.8333, 0.1825], ["N", 0.0, 0.0, 0.1825], ["N", 0.1667, 0.3333, 0.1825], ["N", 0.3333, 0.6667, 0.1825], ["N", 0.3333, 0.1667, 0.1825], ["N", 0.5, 0.5, 0.1825], ["N", 0.6667, 0.8333, 0.1825], ["N", 0.5, 0.0, 0.1825], ["N", 0.6667, 0.3333, 0.1825], ["N", 0.8333, 0.6667, 0.1825], ["N", 0.8333, 0.1667, 0.1825], ["Ga", 0.0, 0.5, 0.2248], ["Ga", 0.1667, 0.8333, 0.2248], ["Ga", 0.0, 0.0, 0.2248], ["Ga", 0.1667, 0.3333, 0.2248], ["Ga", 0.3333, 0.6667, 0.2248], ["Ga", 0.3333, 0.1667, 0.2248], ["Ga", 0.5, 0.5, 0.2248], ["Ga", 0.6667, 0.8333, 0.2248], ["Ga", 0.5, 0.0, 0.2248], ["Ga", 0.6667, 0.3333, 0.2248], ["Ga", 0.8333, 0.6667, 0.2248], ["Ga", 0.8333, 0.1667, 0.2248], ["N", 0.1667, 0.6667, 0.2387], ["N", 0.3333, 1.0, 0.2387], ["N", 0.1667, 0.1667, 0.2387], ["N", 0.3333, 0.5, 0.2387], ["N", 0.5, 0.8333, 0.2387], ["N", 0.5, 0.3333, 0.2387], ["N", 0.6667, 0.6667, 0.2387], ["N", 0.8333, 1.0, 0.2387], ["N", 0.6667, 0.1667, 0.2387], ["N", 0.8333, 0.5, 0.2387], ["N", 0.0, 0.8333, 0.2387], ["N", 1.0, 0.3333, 0.2387], ["H", 0.3333, 1.0, 0.2607], ["H", 0.1667, 0.1667, 0.2607], ["H", 0.3333, 0.5, 0.2607], ["H", 0.5, 0.8333, 0.2607], ["H", 0.6667, 0.6667, 0.2607], ["H", 0.6667, 0.1667, 0.2607], ["H", 0.8333, 0.5, 0.2607], ["H", 0.0, 0.8333, 0.2607], ["H", 1.0, 0.3333, 0.2607], ["O", 0.1605, 0.0998, 0.6883], ["O", 0.0641, 0.0218, 0.7454], ["N", 0.806, 0.351, 0.8662], ["O", 0.0409, 0.2314, 0.9663], ["O", 0.3723, 0.3465, 0.6881], ["Ti", 0.9719, 0.403, 0.8435], ["O", 0.3055, 0.6011, 0.8198], ["Si", 0.7179, 0.1888, 0.8829], ["O", 0.3106, 0.1418, 0.6474], ["O", 0.6451, 0.1376, 0.6877], ["O", 0.7867, 0.5809, 0.7447], ["O", 0.5324, 0.5173, 0.9557], ["Si", 0.6611, 0.2913, 0.8437], ["Si", 0.6278, 0.1543, 0.948], ["N", 0.7103, 0.4798, 0.9138], ["O", 0.0149, 0.984, 0.9621], ["O", 0.1894, 0.3593, 0.7965], ["Si", 0.4289, 0.7663, 0.7162], ["O", 0.8736, 0.4179, 0.7653], ["O", 0.8785, 0.3796, 0.6886], ["O", 0.0563, 0.678, 0.7529], ["O", 0.1278, 0.3964, 0.8527], ["Si", 0.8752, 0.7403, 0.6722], ["O", 0.1484, 0.1721, 0.9197], ["O", 0.2202, 0.9581, 0.7787], ["O", 0.0397, 0.8451, 0.8285], ["N", 0.2016, 0.8111, 0.9571], ["O", 0.7758, 0.195, 0.9618], ["O", 0.2773, 0.0958, 0.8298], ["O", 0.8158, 0.12, 0.8799], ["Si", 0.9023, 0.5771, 0.7651], ["Si", 0.2545, 0.2323, 0.6668], ["Si", 0.7316, 0.2876, 0.7777], ["O", 0.3158, 0.7564, 0.7393], ["Si", 0.1693, 0.7429, 0.7274], ["O", 0.8077, 0.7637, 0.9056], ["O", 0.192, 0.3072, 0.6473], ["Si", 0.9479, 0.0673, 0.7404], ["O", 0.8915, 0.6268, 0.7972], ["O", 0.5616, 0.8545, 0.7841], ["Ti", 0.8383, 0.8426, 0.9405], ["O", 0.2855, 0.8421, 0.8235], ["Si", 0.3085, 0.9833, 0.8082], ["O", 0.6393, 0.166, 0.913], ["Si", 0.3957, 0.2723, 0.8273], ["O", 0.474, 0.0644, 0.8027], ["Si", 0.8579, 0.9812, 0.6789], ["O", 0.335, 0.7192, 0.8669], ["O", 0.5316, 0.3183, 0.8468], ["Ti", 0.4703, 0.5312, 0.6819], ["Si", 0.6507, 0.8362, 0.7584], ["O", 0.508, 0.5442, 0.645], ["Si", 0.5829, 0.9866, 0.6724], ["O", 0.0002, 0.5326, 0.9605], ["Si", 0.467, 0.2869, 0.7601], ["O", 0.9061, 0.7112, 0.9598], ["O", 0.2513, 0.8564, 0.6464], ["Si", 0.2045, 0.0126, 0.7462], ["O", 0.3403, 0.1651, 0.7425], ["O", 0.2863, 0.4265, 0.9386], ["O", 0.4253, 0.2928, 0.7934], ["O", 0.3823, 0.6239, 0.6988], ["Si", 0.2466, 0.4376, 0.8273], ["O", 0.9437, 0.0207, 0.6488], ["O", 0.6268, 0.6011, 0.7042], ["O", 0.4326, 0.8671, 0.6886], ["Si", 0.0352, 0.6803, 0.9464], ["Si", 0.4186, 0.5836, 0.9408], ["N", 0.38, 0.6927, 0.9594], ["Si", 0.642, 0.5762, 0.7382], ["O", 0.0222, 0.0986, 0.8087], ["O", 0.8474, 0.8402, 0.6931], ["O", 0.7241, 0.9907, 0.8299], ["O", 0.7161, 0.3289, 0.8109], ["O", 0.3075, 0.2274, 0.9662], ["Si", 0.2934, 0.2823, 0.9353], ["O", 0.6871, 0.335, 0.6478], ["O", 0.6034, 0.2708, 0.7583], ["Ti", 0.0463, 0.0042, 0.8371], ["O", 0.834, 0.204, 0.6466], ["Si", 0.5772, 0.4055, 0.9353], ["O", 0.8125, 0.9496, 0.7575], ["O", 0.9001, 0.9557, 0.8602], ["O", 0.6902, 0.8034, 0.9616], ["O", 0.4318, 0.3116, 0.9174], ["Ti", 0.611, 0.0104, 0.8043], ["Si", 0.7597, 0.9725, 0.8631], ["Ti", 0.1995, 0.9646, 0.678], ["O", 0.5303, 0.9895, 0.6412], ["O", 0.0387, 0.8423, 0.6628], ["O", 0.3379, 0.3703, 0.8394], ["O", 0.5033, 0.4311, 0.7454], ["Si", 0.4563, 0.7692, 0.8912], ["O", 0.6317, 0.6836, 0.7602], ["Si", 0.9725, 0.5423, 0.6806], ["O", 0.9396, 0.2914, 0.8111], ["Ti", 0.8399, 0.6234, 0.8948], ["O", 0.7887, 0.7, 0.6429], ["N", 0.494, 0.0012, 0.9606], ["Ti", 0.2543, 0.711, 0.6646], ["Si", 0.9556, 0.6702, 0.8295], ["O", 0.7241, 0.1377, 0.778], ["O", 0.872, 0.607, 0.6868], ["O", 0.4101, 0.8528, 0.9129], ["Si", 0.3673, 0.8398, 0.9472], ["O", 0.6931, 0.9313, 0.6722], ["N", 0.2007, 0.9072, 0.7183], ["Si", 0.0196, 0.1146, 0.943], ["O", 0.0136, 0.6756, 0.9117], ["O", 0.3134, 0.6275, 0.642], ["Si", 0.029, 0.2374, 0.7928], ["O", 0.9969, 0.2101, 0.7588], ["O", 0.5994, 0.1284, 0.8558], ["Si", 0.7592, 0.2659, 0.667], ["O", 0.6127, 0.8593, 0.8774], ["O", 0.8748, 0.0192, 0.9266], ["O", 0.5838, 0.8488, 0.7283], ["N", 0.0655, 0.6028, 0.8367], ["O", 0.0376, 0.566, 0.6473], ["O", 0.9145, 0.0875, 0.7069], ["N", 0.127, 0.6413, 0.6975], ["Si", 0.2466, 0.6916, 0.8374], ["O", 0.4633, 0.6431, 0.9081], ["O", 0.6036, 0.2964, 0.9587], ["O", 0.8356, 0.6195, 0.8531]]}, "definitions": "The barrier for holes is the channel's valence edge less the insulator's, and that for electrons is the insulator's conduction edge less the channel's. By our own rule, the glass's valence edge passes over one filled level for every 20 anions, which in oxides usually puts it 0.2 to 0.7 eV under the highest, and with nitrogen can put it further. Its conduction edge passes over up to as many empty levels that are spread over fewer than ten atoms.", "run_times": ["r²SCAN and HSE06 on the channel's crystal (4 atoms): 11 s on 16 vCPUs (Intel Xeon).", "melt, quench and vibrations of the glass with PET-MAD, 6 runs (116 atoms): 2,561 to 2,648 s each on 4 vCPUs (AMD EPYC).", "r²SCAN relaxation of the glass in the DFT code, 6 runs (116 atoms): 139 to 370 s each on 16 vCPUs (Intel Xeon).", "levels of the glass in the DFT code, once with HSE06 and twice with dielectric-dependent PBE0, 6 runs (116 atoms): 276 to 743 s each on 16 vCPUs (Intel Xeon).", "melt and quench of the insulator on the channel with PET-MAD, 10 runs (293 atoms): 1,291 to 1,917 s each on 16 vCPUs (AMD EPYC).", "r²SCAN relaxation of the stack in the DFT code, 10 runs (383 atoms): 538 to 1,425 s each on 16 vCPUs (Intel Xeon)."]}